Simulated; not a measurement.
{"formula": "Dy2O3", "space_group": "Ia-3", "property": "point defect", "of": {"defect": "interstitial Zn"}, "method": {"name": "DD-RSH-CAM supercell at one k-point, with the atoms relaxed from where r²SCAN left them after a search in PBEsol, and corrected for its size, with r²SCAN's changes of energy in a larger supercell of 160 atoms", "program": "VASP 6.6.1, with our DFT code for the band gap and the permittivities, and pydefect 0.10.1 for the correction", "known_error": "This sort of defect wasn't checked systematically, but donors' levels deeper than 0.1 eV were 0.4 eV from measured ones on average, and anion vacancies' 0.2 eV; those tests had no larger supercell and no relaxation in the hybrid. This method failed a later check on impurities of many sorts, though it would have passed without the cases in Ge. It missed 6 of 24 measured levels, and we allowed at most a fifth. With each missed one put at a band edge, it was off by 19% of the gap on average, and a guess of mid-gap by 28%. That leaves out 82 more, which it hadn't settled or hadn't been run for. Of the 17 in hosts other than Ge it missed 3, and was off by 14%, against that guess's 25%."}, "notes": ["Each charge's spin was chosen at a k-point that splits degenerate levels, and in PBEsol unless another came close there, so a higher one may be the true one. Only its likeliest places were calculated, so a lower one may have been missed. Only the nearest neighbours are listed, so longer bonds may be left out.", "In our tests on nine oxides of Zn, Cd or main-group metals, DD-RSH-CAM's gap was always wider than the measured one, by 0.7 eV on average. So this gap may be too wide, and levels may lie nearer one edge or both than is given.", "The remaining notes are on the crystal's structure and ground state.", "Dy is calculated as trivalent, with its 4f electrons held in the core, so their moment and levels are left out. Its PAW file is pslibrary's, regenerated with an added f projector that was set by agreement with VASP.", "The gap in r²SCAN is usually too narrow, but the 4f levels that are left out, above all Pr's and Tb's, can really lie inside a wide gap, and make the real one narrower still."], "caution": "The crystal's structure or ground state is in some doubt; see the notes after the results.", "values": {"host_band_gap_eV": 6.91, "stable_charges": [2, 0, -1, -2], "transition_levels": [{"charges": "+2/0", "above_valence_band_eV": 5.53, "below_conduction_band_eV": 1.38}, {"charges": "0/-1", "above_valence_band_eV": 5.85, "below_conduction_band_eV": 1.06}, {"charges": "-1/-2", "above_valence_band_eV": 6.22, "below_conduction_band_eV": 0.69}]}, "structure": {"cell": {"a": 10.598}, "sites": [["Dy", "8a", 0, 0, 0], ["Dy", "24d", 0.2825, 0, 0.25], ["O", "48e", 0.0986, 0.141, 0.6295]], "relaxed_in": "r²SCAN", "starting_structure": "a calculated one from the Materials Project"}, "ground_state": {"method": "r²SCAN", "program": "our DFT code", "energy_above_hull_meV_per_atom": 0, "magnetic_order_without_4f_moments": "none"}, "notes_on_the_results": {"notes": ["Charges from +2 to −2 were calculated, in a supercell of 80 atoms whose images lie 10.6 Å apart. There, at one mean-value k-point, away from Γ, VASP relaxed 14 defect structures with PBEsol, and then, with r²SCAN, the best at each charge that the defect held. A relaxation stops, often at its first step in the second functional, once it is predicted to gain under 4 meV more in the first or 8 meV in the second, and that gain is counted. One that runs out of steps may have up to 50 meV left. The size correction (after Kumagai and Oba) uses a static permittivity of 12.8.", "VASP then relaxed the perfect cell and five of the defect's structures in DD-RSH-CAM, on the same lattice. The perfect cell's atoms moved by up to 0.02 Å, which gained 0.08 eV, and the defect's structures were given the same moves beforehand. The valence-band top is the perfect cell's highest level, moved by r²SCAN's step from its k-point to the true top. The gap of 6.91 eV is DD-RSH-CAM's by our DFT code on r²SCAN's structure, plus the 0.02 eV by which relaxing widened it at the cell's k-point. The 4f electrons of Dy are held in the core, so any band edge, level or trapping that they would bring is left out. DD-RSH-CAM's share of exact exchange falls from 100% at short range to 26% at long range, which is the inverse of the crystal's electronic permittivity, and is half way between at 0.4 Å.", "With r²SCAN, VASP also relaxed the states that are stable or nearly so in a larger supercell, of 160 atoms whose images lie 15.0 Å apart, and corrected them likewise. That changed their energies by −0.01 eV at +2, −0.01 eV at +1, −0.03 eV at 0, −0.05 eV at −1 and −0.07 eV at −2. DD-RSH-CAM wasn't run in that cell, and its energies at those charges are given the same changes.", "As the Fermi level rises through the gap, the defect's charge goes from +2 to 0, then −1, then −2. (+2/0) lies 5.53 eV above the valence-band top and 1.38 eV below the conduction-band bottom. It takes more than one electron at once (negative U), and there the charge +1 lies 0.20 eV higher. (0/−1) lies 5.85 eV above the valence-band top and 1.06 eV below the conduction-band bottom. (−1/−2) lies 6.22 eV above the valence-band top and 0.69 eV below the conduction-band bottom.", "Counting from the valence-band top, the study from r²SCAN's energies, in HSE06's gap of 5.5 eV, has (+2/0) at 4.20 eV; (0/−1) at 4.85 eV; (−1/−2) at 5.26 eV. That puts (+2/0) 1.28 eV, (0/−1) 0.64 eV and (−1/−2) 0.22 eV below HSE06's conduction-band bottom.", "At a charge of +2, it has 4 O at 1.91 to 2.04 Å. At a charge of 0, it has 6 O at 2.46 to 2.52 Å and 6 Dy at 2.75 to 2.78 Å. At a charge of −1, with one unpaired electron and 70% of the atoms' spin on one Zn and six Dy, it has 6 O at 2.52 to 2.55 Å and 6 Dy at 2.74 Å. At a charge of −2, it has 2 O at 2.03 Å.", "The defect's own relaxation in DD-RSH-CAM gained 0.05 eV at +2, 0.22 eV at +1, 0.04 eV at 0, 0.06 eV at −1 and 0.10 eV at −2.", "The following capture's numbers are only for information, and aren't settled, since one of its two states isn't counted as stable. At a charge of 0 the defect can capture a hole from the valence-band top, which frees 5.33 eV. The atoms then rearrange, by 32.6 amu^½ Å in mass-weighted distance, and give 1.70 eV to phonons, so the emission peaks at 3.63 eV. Of that relaxation, 0.34 eV is the correction for the cell's size, mostly for the ions' polarisation beyond it. The motion and its forces are only those within the cell. An atom moves by 1.5 Å or more, so that distance is too long if a like site lies nearer. By the forces that set off that motion, the phonons' mean energy is 49 meV, and so the Huang–Rhys factor is 35. That makes the band 0.68 eV wide at half its height in the cold, and 0.79 eV at 300 K. The two states' parabolas cross 1.9 eV up, which is the classical barrier to capture without light. Any error in DD-RSH-CAM's gap passes into these energies. This capture is at the level (+1/0), 5.33 eV above the valence-band top and 1.58 eV below the conduction-band bottom. That isn't among the levels above, since the state at a charge of +1 misses being stable by 0.20 eV where it comes nearest. In that state, with one unpaired electron and 55% of the atoms' spin on one Zn, one Dy and one O, it has 3 O at 1.92 to 2.07 Å.", "The functionals r²SCAN, HSE06 and DD-RSH-CAM agree that this defect can turn positive (a donor level) or negative (an acceptor level), and that it is stable at a charge of +2, 0, −1 and −2. A level counts here however deep it is, and needn't dope the crystal. Of the levels that can be compared, (−1/−2) differs most: r²SCAN, HSE06 and DD-RSH-CAM put it 96%, 96% and 90% of the way up their gaps, and differ by 6% of the gap. These results aren't independent: each hybrid starts from r²SCAN's structures and spins and tries no other charge, and r²SCAN takes HSE06's band edges.", "Across a series of dopants between the atoms in this crystal, r²SCAN, HSE06 and DD-RSH-CAM mostly agree on the trend of the levels that all three give as values. Among 8 dopants, 32 pairs of those levels have the same charges and lie at least 5% of the gap apart in some functional, and all three put 27 of these pairs in the same order. That leaves out any level that one of them doesn't settle, on which they may agree less. On whether a dopant can turn positive, negative, both or neither anywhere in the gap, they agree for 7 of the 7 whose stable charges all three give.", "The remaining notes are on the crystal's structure and ground state.", "Only estimates put some other structures of this formula higher, so one may still be lower. They rest partly on a stored DFT result in VASP's r²SCAN+rVV10, shifted by a fit to the scale of our DFT code's r²SCAN, and partly on a structure that a learned potential relaxed, and DFT didn't."]}, "run_times": {"this_property": ["Our DFT code, r²SCAN DFPT permittivity and Born charges with their ground state (40 atoms, 3×3×3 k-mesh): 87 s on 16 vCPUs (AMD EPYC).", "Our DFT code, RPA@r²SCAN dielectric matrix at one q-point with its ground state (40 atoms, 1 k-point, 2,483 empty bands, 100 eV screening cutoff): 50 s on 16 vCPUs (AMD EPYC).", "Our DFT code, DD-RSH-CAM single point (40 atoms, 2×2×2 k-mesh): 90 s on 16 vCPUs (AMD EPYC).", "Our DFT code, DD-RSH-CAM's screened stand-in single point with band energies (40 atoms, 2×2×2 k-mesh, bands at 2 k-points): 3.1 min on 16 vCPUs (AMD EPYC).", "Our DFT code, r²SCAN single point (40 atoms, 3×3×3 k-mesh): 10 s on 4 vCPUs (AMD EPYC).", "Our DFT code, HSE06 single point with band energies (40 atoms, 2×2×2 k-mesh, bands at 2 k-points): 2.6 min on 16 vCPUs (AMD EPYC).", "Our DFT code, r²SCAN single point with band energies (40 atoms, 32 k-points, bands at 4 k-points): 18 s on 4 vCPUs (AMD EPYC).", "Our DFT code, r²SCAN DFPT Γ-point phonons, permittivity and Born charges with their ground state (40 atoms, 3×3×3 k-mesh): 9.3 min on 16 vCPUs (AMD EPYC).", "pydefect, finite-size charge corrections, 25 runs: 2 to 3 s each on 4 vCPUs, summing to 61 s.", "Its runs, timed or not, include those on the perfect crystal, and the semilocal search for the defect's structures."]}}